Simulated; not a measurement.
{"formula": "NiI2", "space_group": "R-3m", "property": "the electronic permittivity and Born charges in a chosen functional, on the same structure", "method": {"name": "the electrons' response, starting from the crystal as relaxed in r²SCAN+U+rVV10 (U = 2.4 eV on Ni)", "program": "our DFT code", "settings": {"functional": "hse06"}, "run_in": "HSE06", "as_run": ["Our DFT code calculated the response to a field by perturbation theory in HSE06, on the structure from r²SCAN+U+rVV10, in its magnetic order."], "by_quantity": ["birefringence: HSE06, on the structure from r²SCAN+U+rVV10, of the electrons alone, at long wavelengths; in size", "electronic permittivity: HSE06, on the structure from r²SCAN+U+rVV10", "refractive index: HSE06, on the structure from r²SCAN+U+rVV10, of the electrons alone, at long wavelengths"], "in_general": "Perturbation theory in the chosen functional, with no U, gives the electrons' response to a uniform field, with local fields and exchange and correlation. The structure and magnetic order stay the ground state's, so a difference between functionals is the electrons' alone. Against about 20 crystals' measurements, the mean permittivity in PBEsol was typically 10% high, in r²SCAN 4% high and in HSE06 2% off, more at narrow gaps. Our DFT code, or in a repeat VASP, gives the permittivity and the Born charges, and our own scripts impose the crystal's symmetry and the charges' sum rule, and take square roots for the indices."}, "values": {"electronic_permittivity_in_HSE06": 5.51, "refractive_index_in_HSE06": 2.346, "birefringence_in_HSE06": 0.323}, "structure": {"cell": {"a": 3.948, "c": 19.915}, "sites": [["Ni", "3a", 0, 0, 0], ["I", "6c", 0, 0, 0.2555]], "relaxed_in": "r²SCAN+U+rVV10 (U = 2.4 eV on Ni)", "starting_structure": "a calculated one from the Materials Project"}, "notes_on_the_results": {"notes": ["Our DFT code calculated the response to a field by perturbation theory in HSE06, on the structure from r²SCAN+U+rVV10, in its magnetic order.", "Electronic permittivity ε∞, with the ions held: 6.00 in the plane of a and b and 4.52 along c, with a mean of 5.51. Well below the gap and above the vibrations, the mean gives a refractive index of 2.346, and the birefringence is 0.323, with the lower index for a field along c.", "Born charges in e, as means over directions: Ni +1.77 (principal values +0.96, +2.17 and +2.17), I −0.88 (principal values −1.09, −1.09 and −0.48)."]}, "run_times": {"this_calculation": ["Our DFT code, HSE06 single point (6 atoms, 25 k-points, spin-polarised): 29 s on 16 vCPUs (AMD EPYC).", "Our DFT code, HSE06 DFPT permittivity and Born charges with their ground state (6 atoms, 25 k-points, spin-polarised): 7.5 min on 16 vCPUs (AMD EPYC).", "Our DFT code, HSE06 DFPT permittivity and Born charges with their ground state (6 atoms, 98 k-points, spin-polarised): 16 min on 32 vCPUs (Intel Xeon).", "Our DFT code, PBEsol+U single point, 2 runs (6 atoms, spin-polarised): 7 s (64 k-points) and 11 s (256 k-points) on 4 vCPUs (AMD EPYC).", "Our DFT code, PBEsol+U single point with band energies, 3 runs (6 atoms, 256 k-points, spin-polarised): from 14 s (bands at 30 k-points) to 18 s (bands at 50 k-points) on 4 vCPUs (AMD EPYC), summing to 46 s.", "Our DFT code, PBEsol+U DFPT permittivity and Born charges with their ground state (6 atoms, 25 k-points, spin-polarised): 57 s on 4 vCPUs (AMD EPYC).", "Our DFT code, PBEsol+U DFPT permittivity and Born charges with their ground state (6 atoms, 128 k-points, 128-point k-mesh for the field's response in a reduced basis, spin-polarised): 2.5 min on 16 vCPUs (Intel Xeon).", "Together these used 12 vCPU-hours."]}}